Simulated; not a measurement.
{"material": "Pm-3m HoHg(111) on Fm-3m Co(111)", "family": "joints between two conductors", "design": {"substrate": "Co Fm-3m", "film": "HoHg", "fit": 1}, "method": "One abrupt interface between two stoichiometric slabs in vacuum, at 0 K, with the film strained to the substrate. Indices are on the axes of each space group's standard setting. Each crystal was relaxed beforehand in r²SCAN+rVV10 in VASP. The learned potential PET-MAD ranked its faces and endings, and with D3 chose the arrangement, and but for magnetic metals and some other magnets set the film's thinning and inner displacements and each slab's far face, which DFT holds as they are. r²SCAN+rVV10 in our DFT code (PAW, 480 eV, dipole correction) relaxed up to 6 Å on each side of the interface, and the same atoms of each slab alone, for up to three pairs of endings. The values are those of the pair with the highest work of separation less the cost of its two cuts, which is the potential's less what the bare slabs gain in DFT.", "check_against_measurements": {"summary": "The works were compared with published values for 30 pairs. The 6 pairs of solid elements, whose values rest on estimated surface energies, were 0.27 J/m² off (root mean square), but the 24 of a metal on a carbide, nitride or boride, mostly measured as liquid drops and then raised by 28% (the median by which the solid metals' calculated surface energies exceed their liquids' measured surface tensions), were 1.3 J/m² too high on average, and their differences hardly beat predicting none (1.15 against 1.26 J/m²). The work functions of 41 faces, nearly all of elements, were 0.31 eV off, and 0.11 eV too low on average. Works between other compounds, and the distance, are unchecked. About a fifth of the library was added after this comparison: most of its magnets, ordered alloys and semimetals, every crystal of over 24 atoms, and those with Pr, Nd or a noble gas.", "properties": {"work of separation": {"bar": "missed, with an error in a change of 1.18 J/m², against a bar of 0.45 and 1.44 for predicting no change", "least_change_taken_as_resolved": "1.45 J/m²"}, "contact potential": {"bar": "missed, with an error in a change of 0.41 eV, against a bar of 0.30 and 0.82 for predicting no change", "least_change_taken_as_resolved": "0.45 eV"}}}, "known_limit": "Where our DFT code holds a lanthanide's 4f shell in the core, it uses pslibrary's PAW files with an added f projector. That projector was set by agreement with VASP, so a repeat in VASP isn't wholly independent.", "warnings": ["The 4f electrons of Ho are held in the core, as for a trivalent atom, by pslibrary's PAW files with an added f projector that was set by agreement with VASP.", "Nothing tests how far the two crystals would react in time, or whether this interface could be grown. Other faces, endings or oxygen contents can give very different values."], "substrate": {"formula": "Co", "space_group": "Fm-3m", "lattice_lengths_A": [3.502, 3.502, 3.502], "face": "(111)", "cells_in_the_ending": 1, "outer_planes_before_relaxing": "Co, Co at 2.0 Å", "bare_work_function_eV": 5.19}, "film": {"formula": "HoHg", "space_group": "Pm-3m", "lattice_lengths_A": [3.66, 3.66, 3.66], "face": "(111)", "cells_in_the_ending": 1, "outer_planes_before_relaxing": "Hg, Ho at 1.1 Å, Hg at 2.1 Å", "on_the_relaxed_bare_face": "each element's outermost atom lies at a depth of 0.0 Å for Hg and 0.9 Å for Ho", "note": "The lattice lengths are the unstrained crystal's, and the bare levels the strained film's.", "bare_work_function_eV": 4.25}, "fit": "1 cell of HoHg(111) on 4 of Co(111), with [01-1] along [10-1], in 21.2 Å² and 36 atoms; the film is strained by −4.3% and −4.3% in the plane and +4.3% along its normal", "values": {"work_of_separation_J_per_m2": 3.04, "shortest_distance_across_A": 2.65, "contact_potential_eV": -0.95}, "standard_errors": {}, "definitions": {"work_of_separation_J_per_m2": "The energy to part the interface into two relaxed slabs, with the film still strained.", "shortest_distance_across_A": "The shortest distance between an atom of the substrate and one of the film.", "contact_potential_eV": "The film's work function less the substrate's, on the bare faces that join."}, "search": ["the learned potential PET-MAD, with D3's dispersion, relaxed 32 placings of 2 pairs of endings, and has a work of separation of 3.42 J/m² for this one", "HoHg ends, before relaxing and in one cell of its face, in Hg, Ho at 1.1 Å, Hg at 2.1 Å", "the potential has no spin, and was given Ni in place of Co and Y in place of Ho", "in the search, ferromagnetic Co kept its bulk's structure throughout"], "other_endings": ["in the same DFT with HoHg ending in Ho, Hg at 1.1 Å, Ho at 2.1 Å, which ranks 0.41 J/m² behind: contact potential −2.55 eV and work of separation 2.60 J/m², with a bare work function of 2.64 eV for HoHg and Ho–Co nearest across (its joined cell's furthest atom, of Hg, moved 0.63 Å)"], "bonding": "shortest distance across 2.65 Å (Hg–Co, the film's atom first); contacts within 1.17 times their covalent radii and 0.7 Å of both atoms' shortest: Hg–Co 14.1 per nm² at 2.65 Å, Ho–Co 14.1 per nm² at 2.91–2.92 Å", "structure": {"cell_A": [[4.953, 0.0, 0.0], [-2.476, 4.289, 0.0], [0.0, 0.0, 38.4]], "symbols": "Co Co Co Co Co Co Co Co Co Co Co Co Co Co Co Co Co Co Co Co Co Co Co Co Ho Hg Ho Hg Ho Hg Ho Hg Ho Hg Ho Hg", "substrate_atoms": 24, "positions_from_the_learned_potential_A": [[1.24, 0.71, 7.08], [0.0, 1.43, 9.1], [0.0, 0.0, 11.12], [1.24, 0.71, 13.14], [-0.0, 1.43, 15.17], [0.0, 0.0, 17.19], [-0.0, 2.86, 7.08], [-1.24, 3.57, 9.1], [-1.24, 2.14, 11.12], [-0.0, 2.86, 13.14], [-1.24, 3.57, 15.17], [-1.24, 2.14, 17.19], [3.71, 0.71, 7.08], [2.48, 1.43, 9.1], [2.48, -0.0, 11.12], [3.71, 0.71, 13.14], [2.48, 1.43, 15.17], [2.48, -0.0, 17.19], [2.48, 2.86, 7.08], [1.24, 3.57, 9.1], [1.24, 2.14, 11.12], [2.48, 2.86, 13.14], [1.24, 3.57, 15.17], [1.24, 2.14, 17.19], [3.71, 2.12, 31.32], [1.24, 3.56, 30.39], [1.24, 0.7, 29.12], [3.71, 2.13, 28.03], [1.24, 3.56, 26.81], [1.24, 0.7, 25.69], [3.72, 2.13, 24.59], [1.23, 3.56, 23.44], [1.24, 0.7, 22.33], [3.71, 2.13, 21.15], [1.24, 3.57, 19.53], [1.24, 0.71, 19.35]], "relaxed_positions_A": [[1.24, 0.71, 7.08], [0.0, 1.43, 9.1], [0.0, 0.0, 11.12], [1.24, 0.72, 13.14], [-0.01, 1.44, 15.16], [-0.02, -0.01, 17.13], [0.0, 2.86, 7.08], [-1.24, 3.57, 9.1], [-1.24, 2.14, 11.12], [-0.0, 2.86, 13.14], [-1.24, 3.57, 15.17], [-1.24, 2.15, 17.23], [3.71, 0.71, 7.08], [2.48, 1.43, 9.1], [2.48, 0.0, 11.12], [3.71, 0.72, 13.14], [2.48, 1.44, 15.17], [2.49, -0.0, 17.13], [2.48, 2.86, 7.08], [1.24, 3.57, 9.1], [1.24, 2.14, 11.12], [2.48, 2.86, 13.14], [1.24, 3.58, 15.15], [1.24, 2.16, 17.13], [3.72, 2.13, 31.24], [1.24, 3.56, 30.3], [1.24, 0.7, 29.04], [3.71, 2.13, 27.95], [1.24, 3.57, 26.73], [1.24, 0.71, 25.61], [3.72, 2.14, 24.51], [1.24, 3.57, 23.41], [1.23, 0.71, 22.33], [3.72, 2.14, 21.19], [1.24, 3.57, 19.68], [1.24, 0.71, 19.36]], "largest_force_eV_per_A": 0.022}, "run_times": ["structure search with the learned potential PET-MAD and D3 (36 atoms): 67 s on 16 vCPUs (Intel Xeon).", "r²SCAN+rVV10 relaxation of a slab in our DFT code, 3 runs (12 to 36 atoms): 52 to 213 s each on 16 vCPUs (Intel Xeon).", "r²SCAN+rVV10 single point of a slab in our DFT code, 5 runs (12 to 36 atoms): 13 to 391 s each on 16 vCPUs (AMD EPYC).", "r²SCAN+rVV10 relaxation of a slab in our DFT code, 2 runs (12 to 36 atoms): 56 to 600 s each on 16 vCPUs (AMD EPYC, Intel Xeon)."]}